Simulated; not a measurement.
{"formula": "Tl3Tm3PaS8", "space_group": "R-3m", "property": "relaxed structure and formation energy", "method": {"name": "r²SCAN+rVV10", "program": "our DFT code", "known_error": "On compounds of Pa to Cm in our tests, with or without rVV10, it missed over 50 measured formation enthalpies by 0.07 to 0.08 eV per atom and 147 volumes by 2.2% on average. Its competing phases and elements may have used any of our builds. Put on one zero, their energies agreed within 0.13 meV per atom in nine of ten, but about one magnetic run in fifty ended in another state."}, "notes": ["A learned potential took the relaxation's first steps, and DFT finished it. No distortion of lower symmetry was looked for, except any that an order of spins or orbitals brings, so the crystal may be unstable against one.", "The values with spin–orbit coupling rest on a further run, with no atom moved and the spins started along c. All the others leave it out. With Pa to Cm we haven't tested the coupling's effect on the formation energy against measurement, and it can differ much between functionals and between programs.", "The hull is built from a list of measured and predicted phases of these elements, in the same method. Most of those were relaxed by a learned potential and then loosely by DFT, which in a few left the potential's cell as it was.", "A label such as S1 counts that element's sites, in the structure's order.", "Our list of phases has no other structure of this formula, so none was compared.", "Few compounds of Pa have been made, so a missing competing phase is likelier than usual.", "Tm is calculated as trivalent, with its 4f electrons held in the core, so their moment and levels are left out. Its PAW file is pslibrary's, regenerated with an added f projector that was set by agreement with VASP.", "Holding 4f in the core leaves false steps in formation energy from one lanthanide to the next. The energy above the hull mostly cancels these steps. A frozen 4f shell overstates the lanthanides' contraction. In our r²SCAN tests against measured cells, insulators' volumes were typically 2% too large with Pr or Nd and 1 to 2% too small with Dy to Tm, against 0.5% too large with Y, La or Lu. Tm's empty 4f level may really lie below the conduction band, and narrow the gap.", "A partly filled 5f shell has several states in r²SCAN, and a calculation can end in one that is up to 0.1 eV per atom above the lowest, with another gap and another ranking of the magnetic orders.", "The moments on protactinium are the spins alone, without the orbital moment, which opposes the spin and is usually as large or larger. The real moments on protactinium, and their order, may be quite different, or they may vanish.", "Protactinium has no stable isotope, so this crystal is radioactive.", "Its gap is called direct or indirect in the zone of the magnetic cell, which is twice as large as the crystal's primitive cell and folds its bands. r²SCAN puts the filled 5f levels of protactinium too high and the empty ones too low, so the real gap may be much wider than r²SCAN's.", "In our tests on compounds of Th, Pa and U, spin–orbit coupling's change in the formation energy was up to 0.08 eV per atom more positive in VASP than in our DFT code.", "With spin–orbit coupling a gap in r²SCAN+rVV10 is usually too narrow, so it needn't be nearer the real one than the gap without.", "Its values with spin–orbit coupling are our DFT code's without it, plus the changes that VASP finds in r²SCAN, since our DFT code can't add it with our PAW files that hold 4f electrons in the core.", "r²SCAN+rVV10 can choose the wrong magnetic order, or give one to a crystal that really has none."], "caution": "Some of these results are doubtful; see the notes after them.", "values": {"formation_energy_eV_per_atom": -1.748, "energy_above_hull_meV_per_atom": 33, "band_gap_eV": 0.61, "gap_is_direct": false, "least_direct_gap_eV": 0.66, "density_g_per_cm3": 6.62, "volume_Å3_per_atom": 26.88, "magnetic_order_without_4f_moments": "antiferromagnetic", "kind_of_order_is_decided_in_this_method": false, "net_moment_without_4f_moments_μB_per_formula_unit": 0.0, "formation_energy_with_spin_orbit_eV_per_atom": -1.711, "band_gap_with_spin_orbit_eV": 0.44, "dimensions_of_bonding": 3, "is_polar": false, "nearest_neighbours_Å": {"Tm–S": 2.7, "Pa–S": 2.73, "Tl–S": 3.22}, "neighbours": {"Tl": "6 S (4 at 3.22 and 2 at 3.23 Å) [TlS₆ octahedron, angles 75 to 105°]", "Tm": "6 S at 2.70 Å [TmS₆ octahedron, angles 86 to 94°]", "Pa": "6 S at 2.73 Å [PaS₆ octahedron, angles 86 to 94°]", "S1": "3 Tm at 2.70 Å and 3 Tl at 3.23 Å", "S2": "2 Tm at 2.70 Å, 1 Pa at 2.73 Å and 2 Tl at 3.22 Å"}, "shortest_distances_of_other_pairs_Å": {"Tl–Tl": 3.95, "Tm–Tm": 3.95, "Tm–Pa": 3.95}, "lowest_mixture_of_other_formulas": [{"formula": "TlTmS2", "space_group": "R-3m", "share_of_atoms": 0.8, "formation_energy_eV_per_atom": -1.743, "structure_is_from": "the Materials Project"}, {"formula": "PaS2", "space_group": "P-62m", "share_of_atoms": 0.2, "formation_energy_eV_per_atom": -1.935, "structure_is_by_analogy": true}], "energy_above_that_mixture_meV_per_atom": 33}, "structure": {"cell": {"a": 7.892, "c": 22.426}, "sites": [["Tl", "9d", 0.5, 0, 0.5], ["Tm", "9e", 0.5, 0, 0], ["Pa", "3a", 0, 0, 0], ["S", "6c", 0, 0, 0.2685], ["S", "18h", 0.1683, 0.8317, 0.0656]], "relaxed_in": "r²SCAN+rVV10", "before_relaxation": {"source": "a calculated one from the Alexandria database", "space_group": "R-3m", "cell": {"a": 7.956, "c": 22.862}, "sites": [["Tl", "9d", 0.5, 0, 0.5], ["Tm", "9e", 0.5, 0, 0], ["Pa", "3a", 0, 0, 0], ["S", "6c", 0, 0, 0.2695], ["S", "18h", 0.1666, 0.8334, 0.0641]]}}, "notes_on_the_results": {"notes": ["Through its 6 S, Tl shares edges with 4 Tl, 4 Tm and 2 Pa, and corners with 6 Tm. Through its 6 S, Tm shares edges with 4 Tl, 4 Tm and 2 Pa, and corners with 6 Tl. Through its 6 S, Pa shares edges with 6 Tl and 6 Tm.", "The formation energy is relative to hcp Tl, hcp Tm (taken without spin, though weak 5d moments would lower that metal by about 25 meV per atom in r²SCAN with 4f frozen), tetragonal Pa and orthorhombic S₈.", "The magnetic order is undecided, since the lowest states are too close to rank with confidence.", "In VASP's r²SCAN, the gap with spin–orbit coupling is 0.51 eV, against 0.68 eV without it. Spin–orbit coupling changes the gap by at most a third, and on average narrows the direct gaps by under a third of the least one, so the bands are taken not to be inverted by it. Its band edges weren't searched for again with spin–orbit coupling, so its gap with that may be too wide."]}, "run_times": {"relaxation_and_ground_state": ["The learned potential PET-OMat, first guess at the structure, which DFT may not use (15 atoms): 8 s on 4 vCPUs (AMD EPYC).", "Our DFT code, r²SCAN+rVV10 single point, 2 runs (15 atoms, spin-polarised): 49 s (50 k-points, light settings) and 95 s (25 k-points) on 4 vCPUs (Intel Xeon).", "Our DFT code, r²SCAN+rVV10 single point, 6 runs (spin-polarised): from 19 s (15 atoms, 4×4×4 k-mesh, light settings) to 3.5 min (30 atoms, 64 k-points) on 16 vCPUs (Intel Xeon), summing to 6.0 min.", "Our DFT code, r²SCAN+rVV10 relaxation, 4 runs (spin-polarised): from 67 s (15 atoms, 100 k-points, 2 steps) to 2.9 min (30 atoms, 64 k-points, 2 steps) on 16 vCPUs, summing to 8.2 min.", "Our DFT code, r²SCAN+rVV10 relaxation, 2 runs (30 atoms, spin-polarised, 2 steps): 2.8 min (30 k-points) and 3.5 min (64 k-points) on 32 vCPUs (Intel Xeon).", "Our DFT code, r²SCAN+rVV10 single point (15 atoms, 50 k-points, light settings): 14 s on 4 vCPUs (Intel Xeon).", "Our DFT code, r²SCAN+rVV10 single point with band energies, 2 runs (30 atoms, 64 k-points, spin-polarised): 3.5 min (bands at 23 k-points) and 4.4 min (bands at 65 k-points) on 16 vCPUs (Intel Xeon)."]}}